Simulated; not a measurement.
{"formula": "Fe2ScF9", "space_group": "P-3m1", "property": "dielectric response", "method": {"name": "r²SCAN+U (U = 2.5 eV on Fe) finite displacements for the vibrations and the Born charges, by forces and Berry phases, and HSE06 perturbation theory for the electronic permittivity, at 0 K, in its magnetic order", "program": "dft", "known_error": "In our tests of this method on magnetic insulators in which HSE06 gave a value, most of them with a U, the electronic permittivity was typically 5% from the measured one (12 crystals, whose mean errors reached 10%), and the static one typically 7% (15, many measured at room temperature, whose mean errors reached 21%)."}, "notes": ["Perturbation theory here doesn't take r²SCAN with spin, so the electronic permittivity is HSE06's, on the same structure.", "The indices and the reflectance, at normal incidence, hold well below the gap and above the vibrations, and the polarisability is by Clausius and Mossotti's relation. A single permittivity is a mean over directions, and the single index and the reflectance follow from the mean electronic permittivity. The principal indices are listed lowest first, and the birefringence is their spread.", "Tensors have x along a and y in the plane of a and b, and a Born tensor is that of the atom at its site's listed position, with a row for each direction of the field. An element's sites are numbered in the structure's order.", "The listed frequencies are harmonic, at Γ and transverse, with each degenerate set given once. Stability away from Γ wasn't calculated.", "The remaining notes are on the crystal's structure and ground state.", "In our tests on five chlorides and bromides, the gap in r²SCAN with a U was up to 1.5 eV too narrow. We have tested no fluoride, whose gap may be several eV too narrow.", "r²SCAN+U can choose the wrong magnetic order, or give one to a crystal that really has none."], "structure": {"cell": {"a": 5.535, "c": 6.786}, "sites": [["Fe", "2d", "1/3", "2/3", 0.3394], ["Sc", "1a", 0, 0, 0], ["F", "3f", 0.5, 0, 0.5], ["F", "6i", 0.1702, 0.8298, 0.1729]], "relaxed_in": "r²SCAN+U (U = 2.5 eV on Fe)", "starting_structure": "a calculated one, made by putting other elements into a structure from the Materials Project or the Crystallography Open Database and relaxing it with the learned potential PET-OMat"}, "values": {"static_permittivity": 7.82, "electronic_permittivity": 2.26, "ionic_permittivity": 5.56, "refractive_index": 1.5, "principal_refractive_indices": [1.502, 1.504, 1.504], "birefringence": 0.002, "reflectance_below_the_gap": 0.04, "electronic_polarisability_Å3_per_formula_unit": 12.7, "static_permittivity_tensor": [[7.83, 0, 0], [0, 7.83, 0], [0, 0, 7.79]], "electronic_permittivity_tensor": [[2.26, 0, 0], [0, 2.26, 0], [0, 0, 2.25]], "born_charges_e": [{"site": "Fe", "mean": 3.79, "tensor": [[3.82, 0, 0], [0, 3.82, 0], [0, 0, 3.73]]}, {"site": "Sc", "mean": 4.12, "tensor": [[4.05, 0, 0], [0, 4.05, 0], [0, 0, 4.25]]}, {"site": "F1", "mean": -1.25, "tensor": [[-0.63, 0, 0], [0, -1.94, -0.88], [0, -0.82, -1.17]]}, {"site": "F2", "mean": -1.33, "tensor": [[-1.63, 0.56, -0.82], [0.56, -0.98, 0.47], [-0.84, 0.49, -1.37]]}], "infrared_active_frequencies_cm-1": [70, 150, 204, 204, 243, 245, 327, 357, 452, 499, 501, 661], "permittivity_that_each_adds": [0.03, 0.0, 2.59, 1.29, 0.0, 0.0, 0.0, 0.0, 0.05, 0.55, 1.05, 0.0], "other_optical_frequencies_cm-1": [60, 72, 84, 151, 231, 234, 316, 331, 479, 667], "highest_polar_longitudinal_frequency_cm-1": 692}, "ground_state": {"method": "r²SCAN+U", "program": "dft", "energy_above_hull_meV_per_atom": 12, "magnetic_order": "antiferromagnetic"}, "notes_on_the_results": {"notes": ["Of the 5.56 that the ions add to the mean permittivity, 2.59 comes from the vibration at 204 cm⁻¹ (kinetic energy 62% F, 25% Fe and 13% Sc), 1.29 from that at 204 cm⁻¹ (62% F, 26% Fe and 12% Sc) and 1.05 from that at 501 cm⁻¹ (86% F and 10% Fe). The polar vibrations' mean frequency, weighted by what each adds and taken over inverse squares, is 236 cm⁻¹. That leaves out those under 204 cm⁻¹, which together add only 0.03.", "The lowest optical vibration's kinetic energy is 100% F, and the highest one's 92% F.", "The structure's symmetry forbids piezoelectricity.", "For comparison, the crystal was relaxed again and calculated wholly in PBEsol, with a U of 3.5 eV on Fe. Its volume there is the same. Its gap on the k-mesh is then 3.56 eV. That gives a mean electronic permittivity of 2.66 and a static one of 9.36, with the lowest vibration at 62 cm⁻¹. That relaxation, and any run in PBEsol with phonons or Berry phases, count in this record's times, but not in its values."]}, "run_times": {"this_property": ["r²SCAN+U finite-difference Γ-point phonons with their ground state (12 atoms, 4×4×4 k-mesh, spin-polarised): 2.2 min on 16 vCPUs (Intel Xeon).", "r²SCAN+U single point with Berry-phase polarisation, 10 runs (12 atoms, 4×4×4 k-mesh, spin-polarised): 20 to 36 s each on 4 vCPUs (Intel Xeon), summing to 4.8 min.", "HSE06 single point (12 atoms, 18 k-points, spin-polarised): 18 s on 16 vCPUs (Intel Xeon).", "HSE06 DFPT permittivity and Born charges with their ground state (12 atoms, 18 k-points, further k-points of its own for the field's response, spin-polarised): 2.8 min on 16 vCPUs (Intel Xeon).", "PBEsol+U single point, 2 runs (12 atoms, spin-polarised): 11 s (4×4×4 k-mesh) and 23 s (288 k-points) on 4 vCPUs (AMD EPYC).", "PBEsol+U relaxation (12 atoms, 4×4×4 k-mesh, spin-polarised, 5 steps): 14 s on 4 vCPUs (AMD EPYC).", "PBEsol+U single point with band energies, 2 runs (12 atoms, 288 k-points, spin-polarised): 23 s (bands at 7 k-points) and 32 s (bands at 38 k-points) on 4 vCPUs (AMD EPYC).", "PBEsol+U DFPT Γ-point phonons, permittivity and Born charges with their ground state (12 atoms, 4×4×4 k-mesh, further k-points of its own for the field's response, spin-polarised): 23 s on 16 vCPUs (AMD EPYC).", "Together these used 1.9 vCPU-hours."]}}